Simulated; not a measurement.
{"formula": "Ba3CoRu2O9", "space_group": "Cmcm", "property": "magnetic ground state among collinear orders", "method": {"name": "r²SCAN+U (U = 2.3 eV on Co)", "program": "dft", "known_error": "On oxides and halides with a U in our tests, it told rightly whether a magnet has a net moment or is an antiferromagnet in 158 of 184, missed measured ordered moments by 0.3 μB on average, and gave an order to 10 of 11 that really have none. Its competing phases and elements may have used one too. Put on one zero, their energies agreed within 0.13 meV per atom in nine of ten, but about one magnetic run in fifty ended in another state."}, "notes": ["The moments are spins alone, and a site's is that within a sphere whose radius is about 0.4 of its atom's shortest bond. That holds only a third to three quarters of a 4d or 5d ion's spin.", "A label such as O2 counts that element's sites, in the structure's order.", "The crystal's structure is within 0.1 Å of space group P6_3/mmc.", "With a U, an order of the d orbitals can distort a crystal far more than it really does."], "caution": "Some of these results are doubtful; see the notes after them.", "structure": {"cell": {"a": 5.778, "b": 9.979, "c": 14.2}, "sites": [["Ba", "4c", 0, 0.0026, 0.25], ["Ba", "8f", 0, 0.3352, 0.0892], ["Co", "4a", 0, 0, 0], ["Ru", "8f", 0, 0.331, 0.6543], ["O", "4c", 0, 0.5184, 0.25], ["O", "8f", 0, 0.1671, 0.5855], ["O", "8g", 0.2266, 0.7435, 0.25], ["O", "16h", 0.2409, 0.4113, 0.5824]], "relaxed_in": "r²SCAN+U (U = 2.3 eV on Co)", "starting_structure": "a calculated one from the Materials Project"}, "values": {"magnetic_order": "antiferromagnetic", "kind_of_order_is_decided_in_this_method": true, "net_moment_μB_per_formula_unit": 0.0, "site_moments_μB": {"Co": [2.62, -2.62], "Ru": [1.41, -1.41], "O2": [0.17, -0.17], "O4": [0.23, -0.23]}, "list_of_orders_from_another_structure_or_filling": [{"order": "spins opposed in all of the Ru–Ru pairs at 2.46 Å, none of the Co–Ru pairs at 4.02 Å and all of the Co–Co pairs at 6.96 Å", "energy_meV_per_magnetic_atom": -66}, {"order": "the ground state's order (spins opposed in all of the Ru–Ru pairs at 2.46 Å, 1/3 of the Co–Ru pairs at 4.02 Å and all of the Co–Co pairs at 6.96 Å)", "energy_meV_per_magnetic_atom": -61}, {"order": "spins opposed in all of the Ru–Ru pairs at 2.46 Å, half of the Co–Ru pairs at 4.02 Å and none of the Co–Co pairs at 6.96 Å", "energy_meV_per_magnetic_atom": -50}, {"order": "spins opposed in all of the Ru–Ru pairs at 2.46 Å, all of the Co–Ru pairs at 4.02 Å and all of the Co–Co pairs at 6.96 Å", "energy_meV_per_magnetic_atom": -16.5}, {"order": "parallel spins (1.0 μB on Ru)", "energy_meV_per_magnetic_atom": 0}, {"order": "Co opposed to Ru (spins opposed in none of the Ru–Ru pairs at 2.46 Å, all of the Co–Ru pairs at 4.02 Å and none of the Co–Co pairs at 6.96 Å) (1.0 μB on Ru)", "energy_meV_per_magnetic_atom": 53}]}, "ground_state": {"method": "r²SCAN+U", "program": "dft", "energy_above_hull_meV_per_atom": 0}, "notes_on_the_results": {"notes": ["By their coarse meshes of k-points, the list's energies can be several meV off.", "The runs in the list of orders had another structure, spin state or filling of the orbitals than the ground state, so their energies don't measure the coupling of its spins.", "The crystal's relaxation began in space group P6_3/mmc with 30 atoms in the primitive cell, and didn't keep that symmetry.", "Spins are opposed in all of the Ru–Ru pairs at 2.72 Å. The spins form alternating (011) layers, 1.2 to 1.4 Å apart. In the usual hexagonal axes of the undistorted crystal, they are (102) layers. The pairs that O bridges at over 140° are Co–O–Ru at 3.96 Å (175°), all opposed; and Co–O–Ru at 4.00 Å (178°), all parallel.", "This is the lowest state found from 19 collinear starts. The list's distances and energies, per Co or Ru atom, are from rougher runs with fewer k-points, on the structure to which parallel spins first relaxed. With the two compared states relaxed and with the full k-points, this state lies 42 meV per Co or Ru atom below parallel spins. The order that is lowest in the list was relaxed too, and ended clearly higher. The list leaves out further states, from −50 up.", "Parallel spins gain 108 meV per Co or Ru atom in another structure, to which an opposed order led, and the comparison allows for that.", "The electrons with a U may settle in several states, and this is the lowest that a search found in this cell. The orbitals with a U have less symmetry than the starting structure, and the atoms were free to follow.", "The crystal has moments on Ru, which has no U, and in our tests on such compounds the gap in r²SCAN+U was typically a third of HSE06's.", "The ground state leaves out spin–orbit coupling, which is strong on Ru, and can change or remove the moments, and with them the order and any gap."]}}